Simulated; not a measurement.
{"formula": "Ba3CoPu2O9", "space_group": "P-3m1", "property": "magnetic ground state among collinear orders", "method": {"name": "r²SCAN+U (U = 2.3 eV on Co)", "program": "dft", "known_error": "On oxides and halides with a U in our tests, it told rightly whether a magnet has a net moment or is an antiferromagnet in 158 of 184, missed measured ordered moments by 0.3 μB on average, and gave an order to 10 of 11 that really have none."}, "notes": ["The moments are spins alone, and a site's is that within a sphere whose radius is about 0.4 of its atom's shortest bond.", "A label such as O2 counts that element's sites, in the structure's order.", "The values with spin–orbit coupling rest on a further run, with no atom moved and the spins started along c. All the others leave it out. A small change in an actinide's spin doesn't show that the coupling matters little.", "A partly filled 5f shell has several states in r²SCAN, and a calculation can end in one that is up to 0.1 eV per atom above the lowest, with another gap and another ranking of the magnetic orders.", "The moments on plutonium are the spins alone, without the orbital moment, which opposes the spin and is usually as large or larger. The real moments on plutonium, and their order, may be quite different, or they may vanish.", "r²SCAN puts the filled 5f levels of plutonium too high and the empty ones too low, so the real gap may be much wider than r²SCAN's, as it was by 1.5 to 2 eV in our tests of three dioxides."], "caution": "Some of these results are doubtful; see the notes after them.", "structure": {"cell": {"a": 5.985, "c": 7.389}, "sites": [["Ba", "1a", 0, 0, 0], ["Ba", "2d", "1/3", "2/3", 0.3458], ["Co", "1b", 0, 0, 0.5], ["Pu", "2d", "1/3", "2/3", 0.8222], ["O", "3e", 0.5, 0, 0], ["O", "6i", 0.1667, 0.8333, 0.6646]], "relaxed_in": "r²SCAN+U (U = 2.3 eV on Co)", "starting_structure": "a calculated one from the Alexandria database"}, "values": {"magnetic_order": "antiferromagnetic", "kind_of_order_is_decided_in_this_method": true, "net_moment_μB_per_formula_unit": 0.0, "site_moments_μB": {"Co": [2.56, -2.56], "Pu": [2.83, -2.83], "O2": [0.04, -0.04]}, "with_spin_orbit": {"sizes_of_spin_moments_μB": {"Co": 2.56, "Pu": 2.64}}, "without_it_on_the_same_k_points": {"sizes_of_spin_moments_μB": {"Co": 2.56, "Pu": 2.83}}, "list_of_orders": [{"order": "the ground state's order (spins opposed in none of the Co–Pu pairs at 4.20 Å and all of the Pu–Pu pairs at 4.34 Å)", "energy_meV_per_magnetic_atom": -8.5}, {"order": "parallel spins", "energy_meV_per_magnetic_atom": 0}, {"order": "spins opposed in 1/3 of the Co–Pu pairs at 4.20 Å and 2/3 of the Pu–Pu pairs at 4.34 Å", "energy_meV_per_magnetic_atom": 12.5}, {"order": "spins opposed in all of the Co–Pu pairs at 4.20 Å and all of the Pu–Pu pairs at 4.34 Å", "energy_meV_per_magnetic_atom": 51}, {"order": "Co opposed to Pu (spins opposed in all of the Co–Pu pairs at 4.20 Å and none of the Pu–Pu pairs at 4.34 Å)", "energy_meV_per_magnetic_atom": 58}]}, "ground_state": {"method": "r²SCAN+U", "program": "dft", "energy_above_hull_meV_per_atom": 0}, "notes_on_the_results": {"notes": ["By their coarse meshes of k-points, the list's energies can be several meV off.", "Spins are parallel out to 4.20 Å, and opposed in all of the Pu–Pu pairs at 4.34 Å and in none at 5.88 Å. The spins form (001) layers 2.4 to 2.6 Å apart, three up and three down. The pairs that O bridges at over 140° are Co–O–Pu at 4.20 Å (179°), all parallel; and Pu–O–Pu at 4.34 Å (180°), all opposed.", "This is the lowest state found from ten collinear starts. The list's distances and energies, per Co or Pu atom, are from rougher runs with fewer k-points, on the structure relaxed from parallel spins. With the full k-points, and relaxed only where that promised a gain, this state lies 8.5 meV per Co or Pu atom below parallel spins. Relaxing this order promised next to no gain, so its structure is the one to which the parallel start relaxed. The list leaves out further states, from +16.0 up.", "The electrons with a U may settle in several states, and this is the lowest that a search found in this cell. A run that starts from free atoms' orbitals, with high parallel spins, ends instead in a metal. That lies 61 meV per atom above the lowest state that a search of the orbitals finds, with both on a starting guess that a learned potential had relaxed and DFT hadn't."]}}